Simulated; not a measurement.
{"capacitor": "A film of polar (Pca2₁) Hf₀.₅Zr₀.₅O₂ (001), 8 cation planes thick, at the polar bulk's lattice, between O-ended RuO₂(100) electrodes, with 1/2 O added for each outermost cation at the top face", "model": "It's a periodic stack at 0 K, which starts as one domain with abrupt, coherent interfaces, though the search may move their outermost anions. One slab of the electrode joins the film's top to the next image's bottom, which shorts the capacitor. The cell's area is 79.2 Å², each plane has 6 of the film's cations, and the electrodes are strained onto it. The alloy is one ordered arrangement, with the same composition in every layer, so its gap can differ from a random alloy's. Unless a change is named, the film starts stoichiometric, with each face ending in half of a plane of O, one for each outermost cation. Polarisation is counted from the cubic fluorite's, with every O kept between its two planes of cations.", "method": "Plane-wave PAW DFT in VASP 6.6.1 at 520 eV, with 2 irreducible k-points, Gaussian smearing of 0.15 eV and no spin. For each face the learned potential PET-MAD proposed structures, from a basin-hopping search of the registry and the outermost atoms' places, at one orientation of the electrode. Where it found several low ones, they were ranked by three DFT steps each, in a film of 6 cation planes whose middle was held as in the bulk. The whole stack's atoms and its third cell vector were then relaxed in r²SCAN+rVV10, with PET-MAD proposing the steps. Every other method is a single point on that structure. A barrier is the distance from the Fermi level to the film's band edge, extrapolated to its outermost cations along the straight line of the electrostatic potential at its middle's atoms, whose slope is the field. In a polar (001) fluorite that line is fitted with a tail from each face, which falls to 31% a plane, so its field is the one that the middle would have without the faces' distortions. r²SCAN+rVV10's edges are those of a crystal that repeats the film's middle, on a Γ-centred mesh and without spin–orbit coupling. Each other method's edges are those, moved by its difference from r²SCAN+rVV10 in the bulk. r²SCAN+rVV10, PBEsol, LDA and RPBE, whose gaps are too small, are each self-consistent in the whole stack, as is TASK, whose gap is wider. The values with HSE06's edges keep r²SCAN+rVV10's potential and Fermi level in the stack. The polarisation is the Berry phase of the crystal that repeats the middle, and the displacement field adds the electrons' response to the film's field, by PBEsol's optical permittivity. A layer's offset is null where it lacks a fifth or more of the bulk's anions. A contact is a pair within 1.2 times the sum of its covalent radii, and isn't a bond where anions lie between two metals.", "known_errors": "These ideal interfaces miss our marks against measured ones, which are rough, oxidised and full of defects. Our 52 barriers with HSE06's edges are a mean of 0.6 eV (28%) off, counting three that we couldn't calculate as wholly wrong, and their changes between electrodes 0.47 eV (94%), with 71% of signs right. In GaN the Fermi level always came out too near the valence band, by up to 1.2 eV. In our own tests, HSE06 in the whole stack differed from its edges alone by a mean of 0.15 eV, and by up to 0.7 (25%). An electrode twice as thick moved two stacks' barriers by up to 0.07 eV (3%), and Quantum ESPRESSO matched VASP's PBEsol barriers to a mean of 0.01 eV (under 1%). The barriers' changes on switching also miss our mark. Eight are a mean of 0.7 eV (130%) from measured ones, which is worse than guessing no change. SrRuO₃'s screening length on BaTiO₃ is 2.1 and 3.4 times two measured ones. An electrode twice as thick moved two stacks' changes by 0.05 eV (14 and 10%). The four built-in voltages that we checked against measurements were a mean of 1.3 V (about 190%) off, and two had the wrong sign. These energies have no measured values to be checked against. Faces of nearly the same energy can have very different barriers, and the search can miss a lower one. Between HfO₂, Hf₀.₅Zr₀.₅O₂ and ZrO₂ on one electrode, beyond the usual shift between those films, 30% of the barriers differed by over 0.25 eV (14% of their mean), and the worst by 2.5 eV, which can reverse the change on switching. So such a difference may come from the face that was found, and not from the film or electrode.", "numerical_checks": {"polarised_upwards": "The relaxation took 7 DFT points, and left a largest force of 0.024 eV/Å. With the faces' tails fitted, r²SCAN+rVV10's voltage across the film, as the top's barrier less the bottom's, is 0.45 V, where a plain line gives 0.06. A single point with spin ended with moments of up to 1.48 µB, on Ru, and an energy 1.552 eV a cell lower. A finer k-mesh moves PBEsol's barriers by up to 0.001 eV (0.0% of its gap), and the voltage across the film from 0.443 to 0.445 V (by 1%). Spin moves r²SCAN+rVV10's barriers by up to 0.055 eV (1.2% of its gap), and the voltage across the film from 0.447 to 0.424 V (by 5%).", "polarised_downwards": "The relaxation took 8 DFT points, and left a largest force of 0.031 eV/Å. With the faces' tails fitted, r²SCAN+rVV10's voltage across the film, as the top's barrier less the bottom's, is 1.89 V, where a plain line gives 1.89. A single point with spin ended with moments of up to 1.30 µB, on Ru, and an energy 1.544 eV a cell lower. A finer k-mesh moves PBEsol's barriers by up to 0.006 eV (0.1% of its gap), and the voltage across the film from 1.711 to 1.710 V (by 0%). Spin moves r²SCAN+rVV10's barriers by up to 0.134 eV (2.9% of its gap), and the voltage across the film from 1.890 to 1.980 V (by 5%)."}, "doubts": ["In the capacitor that it's compared with, spin moves r²SCAN+rVV10's barriers by up to 0.140 eV (3.0% of its gap), and the voltage across the film from -1.591 to -1.704 V (by 7%)."], "the_film's_bulk": {"lattice": "stress-free", "atoms_in_its_cell": 12, "that_cell's_r²SCAN+rVV10_edges_A": [5.245, 5.035, 5.057], "angles_deg": [90.0, 90.0, 90.0], "gaps_eV": {"r²SCAN+rVV10": 4.59, "PBEsol": 4.03, "LDA": 3.97, "RPBE": 4.14, "TASK": 5.33, "HSE06": 5.75}, "the_polar_phase's_r²SCAN+rVV10_polarisation_across_the_film_uC_per_cm2": 54.7, "its_PBEsol_optical_permittivity": 5.22}, "the_electrodes": {"crystal": "rutile RuO₂", "face": "O-ended RuO₂(100)", "r²SCAN+rVV10_bulk_a_b_c_A": [4.474, 4.474, 3.113], "principal_strains_to_fit_the_film_percent": [-1.3, -4.0], "atomic_planes": 15, "atoms_in_its_first_plane": {"O": 6}}, "on_switching": {"about": "Each polarity has its own lowest interfaces, so these include any change in their bonding or registry, which a real electrode may not follow. The effective screening length is ε₀ times the barrier's change over the displacement field's, and is negative where that bonding outweighs the imperfect screening.", "the_bottom_electrode": {"electron_barrier_with_the_polarisation_pointing_away_less_towards_it_eV": {"r²SCAN+rVV10": 1.4, "PBEsol": 1.26, "LDA": 1.27, "RPBE": 1.27, "TASK": 1.56, "the_methods_agree_in_sign": "yes", "PBEsol_on_a_finer_k-mesh": 1.26, "r²SCAN+rVV10_with_spin": 1.59}, "r²SCAN+rVV10_effective_screening_length_A": 0.146}, "the_top_electrode": {"electron_barrier_with_the_polarisation_pointing_away_less_towards_it_eV": {"r²SCAN+rVV10": 0.04, "PBEsol": 0.0, "LDA": 0.02, "RPBE": 0.01, "TASK": 0.02, "the_methods_agree_in_sign": "too close to tell", "PBEsol_on_a_finer_k-mesh": 0.01, "r²SCAN+rVV10_with_spin": -0.04}, "r²SCAN+rVV10_effective_screening_length_A": 0.004}, "built-in_voltage_as_the_top's_electron_barrier_less_the_bottom's_interpolated_to_no_displacement_field_V": {"r²SCAN+rVV10": 1.46, "PBEsol": 1.33, "LDA": 1.34, "RPBE": 1.34, "TASK": 1.59, "the_methods_agree_in_sign": "yes"}, "mean_of_the_two_electron_barriers_upwards_less_downwards_eV": {"r²SCAN+rVV10": 0.68, "PBEsol": 0.63, "LDA": 0.62, "RPBE": 0.63, "TASK": 0.77, "the_methods_agree_in_sign": "yes"}, "energy_polarised_upwards_less_downwards_J_per_m2": {"r²SCAN+rVV10": -0.67, "PBEsol": -0.71, "LDA": -0.73, "RPBE": -0.57, "the_methods_agree_in_sign": "yes", "PBEsol_on_a_finer_k-mesh": -0.72, "r²SCAN+rVV10_with_spin": -0.67}, "r²SCAN+rVV10_voltage_on_the_top_electrode_that_would_make_both_equally_stable_to_first_order_V": 0.79}, "what_the_change_does": {"about": "These are against the same capacitor with no change. The changed face was searched afresh, so they include any change in its reconstruction or registry, which can outweigh a small change's own effect. The O comes from O₂ at 0 K, with no zero-point energy or correction of the molecule's binding.", "without_the_change": "It stays polar, with 64% of the bulk's polarisation across its middle, though at a face it became distorted.", "polarised_upwards": {"outcome": "It stays polar, with 107% of the bulk's polarisation across its middle.", "shift_of_the_top's_electron_barrier_eV": {"r²SCAN+rVV10": 1.95, "PBEsol": 1.79, "LDA": 1.79, "RPBE": 1.8, "TASK": 2.15, "the_methods_agree_in_sign": "yes"}, "energy_of_the_change_eV_for_each_atom_added": {"r²SCAN+rVV10": -0.53, "PBEsol": -0.63, "LDA": -1.01, "RPBE": 0.01, "the_methods_agree_in_sign": "too close to tell", "PBEsol_on_a_finer_k-mesh": -0.64, "r²SCAN+rVV10_with_spin": -0.53}}, "polarised_downwards": {"outcome": "It stays polar, with 56% of the bulk's polarisation across its middle, though at a face it became distorted.", "shift_of_the_top's_electron_barrier_eV": {"r²SCAN+rVV10": 0.39, "PBEsol": 0.36, "LDA": 0.38, "RPBE": 0.37, "TASK": 0.43, "the_methods_agree_in_sign": "yes"}, "energy_of_the_change_eV_for_each_atom_added": {"r²SCAN+rVV10": 0.57, "PBEsol": 0.53, "LDA": 0.2, "RPBE": 0.95, "the_methods_agree_in_sign": "yes", "PBEsol_on_a_finer_k-mesh": 0.54, "r²SCAN+rVV10_with_spin": 0.58}}}, "polarised_upwards": {"outcome": "It stays polar, with 107% of the bulk's polarisation across its middle.", "between_the_outermost_cation_planes_A": 17.5, "barriers_at_the_bottom_and_top_eV": {"HSE06's edges on r²SCAN+rVV10's line-up": {"for_electrons": [4.06, 4.51], "for_holes": [1.74, 1.29]}, "r²SCAN+rVV10": {"for_electrons": [3.64, 4.09], "for_holes": [1.01, 0.56]}, "PBEsol": {"for_electrons": [3.13, 3.58], "for_holes": [0.95, 0.5]}, "LDA": {"for_electrons": [3.09, 3.52], "for_holes": [0.94, 0.5]}, "RPBE": {"for_electrons": [3.25, 3.7], "for_holes": [0.94, 0.49]}, "TASK": {"for_electrons": [4.23, 4.71], "for_holes": [1.15, 0.67]}, "PBEsol_on_a_finer_k-mesh": {"for_electrons": [3.13, 3.58], "for_holes": [0.95, 0.5]}, "r²SCAN+rVV10_with_spin": {"for_electrons": [3.7, 4.12], "for_holes": [0.95, 0.53]}}, "upward_field_in_the_film_MV_per_cm": {"r²SCAN+rVV10": 2.6, "PBEsol": 2.5, "LDA": 2.5, "RPBE": 2.5, "TASK": 2.8}, "r²SCAN+rVV10_in_the_middle": {"upward_polarisation_of_its_structure_at_no_field_uC_per_cm2": 58.4, "upward_displacement_field_uC_per_cm2": 59.6, "strain_across_the_film_percent": -0.5}, "r²SCAN+rVV10_cation_planes_from_the_bottom": {"height_A": [0.0, 2.53, 5.07, 7.59, 10.11, 12.62, 15.09, 17.5], "cations'_offset_above_their_layer's_anions_A": [null, 0.28, 0.3, 0.31, 0.31, 0.33, 0.32, 0.34], "that_offset_in_the_bulk_A": [0.29, 0.29, 0.29, 0.29, 0.29, 0.29, 0.29, 0.29], "states_at_the_Fermi_level_per_eV_and_cation": [0.049, 0.0033, 0.00045, 4e-05, 4.8e-05, 0.00044, 0.003, 0.048], "cations'_mean_Bader_charge_e": [2.66, 2.67, 2.67, 2.67, 2.67, 2.67, 2.66, 2.64]}, "r²SCAN+rVV10_interfaces": {"bottom": {"outermost_cations_to_the_electrode's_first_plane_A": 1.74, "that_plane's_buckling_A": 0.37, "outermost_non-metals'_heights_beyond_those_cations_A": {"O": [1.17, 1.2, 1.28, 1.33, 1.46, 1.59]}, "contacts_from_the_film_to_the_electrode": [{"pair": "O–Ru", "per_nm2": 7.6, "shortest_and_mean_A": [1.78, 1.88]}, {"pair": "Hf–O", "per_nm2": 6.3, "shortest_and_mean_A": [2.16, 2.39]}, {"pair": "Zr–O", "per_nm2": 5.0, "shortest_and_mean_A": [2.19, 2.35]}, {"pair": "Zr–Ru", "per_nm2": 7.6, "shortest_and_mean_A": [2.97, 3.39]}, {"pair": "Hf–Ru", "per_nm2": 6.3, "shortest_and_mean_A": [3.09, 3.25]}], "Bader_charge_of_the_electrode's_nearer_half_e_per_nm2": -0.42, "outermost_non-metals'_mean_Bader_charges_e": {"O": -1.0}, "search": "PET-MAD relaxed 192 structures, and DFT tried 4. In J/m² over the chosen one they had 0.00, 0.00, 0.01, 0.05 in r²SCAN+rVV10, roughly, and 0.00, 0.00, 0.00, 0.14 on PET-MAD."}, "top": {"outermost_cations_to_the_electrode's_first_plane_A": 1.8, "that_plane's_buckling_A": 0.77, "outermost_non-metals'_heights_beyond_those_cations_A": {"O": [-0.44, -0.43, -0.12, 1.15, 1.18, 1.26, 1.43, 1.45, 1.8]}, "contacts_from_the_film_to_the_electrode": [{"pair": "O–Ru", "per_nm2": 7.6, "shortest_and_mean_A": [1.75, 1.89]}, {"pair": "Hf–O", "per_nm2": 5.0, "shortest_and_mean_A": [2.18, 2.36]}, {"pair": "Zr–O", "per_nm2": 5.0, "shortest_and_mean_A": [2.22, 2.35]}, {"pair": "Zr–Ru", "per_nm2": 7.6, "shortest_and_mean_A": [2.86, 3.41]}, {"pair": "Hf–Ru", "per_nm2": 6.3, "shortest_and_mean_A": [3.07, 3.33]}], "the_film_is_reconstructed_here": "Its atoms under the outermost cations lie up to 0.9 Å from the bulk's sites.", "Bader_charge_of_the_electrode's_nearer_half_e_per_nm2": -0.22, "outermost_non-metals'_mean_Bader_charges_e": {"O": -1.09}, "search": "PET-MAD relaxed 192 structures, and DFT tried 4. In J/m² over the chosen one they had 0.00, 0.02, 0.08, 0.13 in r²SCAN+rVV10, roughly, and 0.00, 0.02, 0.04, 0.07 on PET-MAD."}}, "r²SCAN+rVV10_structure": {"formula": "O159Hf24Zr24Ru30", "cell_A": [[5.245, 0.0, 0.0], [0.005, 15.105, 0.0], [-0.827, -1.122, 32.267]], "only_these_atoms_are_printed": "those from 0.7 Å inside the outermost cations' planes to 3.7 Å outside", "atoms_x_y_z_A": "O 4.17 12.60 -3.66; O 0.72 10.00 -3.63; O 0.91 2.31 -3.62; O 2.54 7.48 -3.52; O 4.43 4.88 -3.49; Ru 2.56 13.41 -2.79; Ru 4.36 10.88 -2.75; Ru 1.14 0.49 -2.74; Ru 0.91 8.28 -2.70; Ru 2.84 5.71 -2.65; Ru 4.66 3.08 -2.65; O 2.73 11.68 -1.93; O 4.86 1.24 -1.84; O 4.49 9.11 -1.79; O 1.30 6.52 -1.67; O 0.95 13.98 -1.67; O 2.29 1.31 -1.59; O 3.21 3.98 -1.56; O 0.17 11.48 -1.46; O 3.93 6.52 -1.33; O 0.59 3.71 -1.28; O 3.54 14.01 -1.20; O 1.71 9.12 -1.17; Zr 2.33 2.67 -0.04; Hf 4.96 5.12 -0.04; Hf 4.96 15.06 -0.03; Zr 2.44 7.51 0.00; Hf 0.05 9.93 0.04; Zr 2.56 12.62 0.07; O 2.02 1.81 17.06; O 4.58 0.85 17.07; Hf 5.08 7.42 17.19; O 1.72 6.75 17.38; Zr 2.31 10.36 17.39; Hf 0.24 2.60 17.46; Zr 2.80 15.10 17.56; Zr 2.71 5.04 17.68; Hf 0.08 12.90 17.72; O 4.39 6.19 18.65; O 0.97 11.33 18.68; O 1.07 3.99 18.76; O 2.48 8.93 18.93; O 4.22 14.09 18.95; O 3.53 11.31 18.98; O 1.58 13.82 19.01; O 5.16 8.63 19.15; O 2.61 1.18 19.30; O 0.05 1.52 19.43; O 3.53 3.86 19.45; O 1.85 6.36 19.75; Ru 3.70 9.52 20.09; Ru 1.99 12.13 20.17; Ru 0.11 6.96 20.21; Ru 0.22 14.77 20.26; Ru 3.68 2.14 20.30; Ru 1.88 4.58 20.38; O 0.42 12.94 21.04; O 2.12 10.41 21.07; O 3.80 7.82 21.07"}}, "polarised_downwards": {"outcome": "It stays polar, with 56% of the bulk's polarisation across its middle, though at a face it became distorted.", "between_the_outermost_cation_planes_A": 17.77, "barriers_at_the_bottom_and_top_eV": {"HSE06's edges on r²SCAN+rVV10's line-up": {"for_electrons": [2.66, 4.55], "for_holes": [3.12, 1.23]}, "r²SCAN+rVV10": {"for_electrons": [2.24, 4.13], "for_holes": [2.38, 0.49]}, "PBEsol": {"for_electrons": [1.87, 3.58], "for_holes": [2.18, 0.47]}, "LDA": {"for_electrons": [1.82, 3.55], "for_holes": [2.18, 0.46]}, "RPBE": {"for_electrons": [1.98, 3.71], "for_holes": [2.19, 0.46]}, "TASK": {"for_electrons": [2.66, 4.73], "for_holes": [2.69, 0.62]}, "PBEsol_on_a_finer_k-mesh": {"for_electrons": [1.87, 3.58], "for_holes": [2.18, 0.47]}, "r²SCAN+rVV10_with_spin": {"for_electrons": [2.1, 4.08], "for_holes": [2.52, 0.54]}}, "upward_field_in_the_film_MV_per_cm": {"r²SCAN+rVV10": 10.6, "PBEsol": 9.6, "LDA": 9.7, "RPBE": 9.7, "TASK": 11.6}, "r²SCAN+rVV10_in_the_middle": {"upward_polarisation_of_its_structure_at_no_field_uC_per_cm2": -30.4, "upward_displacement_field_uC_per_cm2": -25.5, "strain_across_the_film_percent": 0.6}, "r²SCAN+rVV10_cation_planes_from_the_bottom": {"height_A": [0.0, 2.45, 5.01, 7.55, 10.1, 12.64, 15.21, 17.77], "cations'_offset_above_their_layer's_anions_A": [null, -0.17, -0.17, -0.18, -0.17, -0.17, -0.11, 0.01], "that_offset_in_the_bulk_A": [-0.29, -0.29, -0.29, -0.29, -0.29, -0.29, -0.29, -0.29], "states_at_the_Fermi_level_per_eV_and_cation": [0.053, 0.0026, 0.00017, 2e-05, 4.4e-05, 0.00047, 0.0037, 0.055], "nearest_phase_of_each_pair_of_neighbouring_layers": ["polar downwards, but distorted", "polar downwards", "polar downwards", "polar downwards", "polar downwards", "polar downwards, but distorted", "distorted"], "cations'_mean_Bader_charge_e": [2.63, 2.66, 2.67, 2.67, 2.67, 2.67, 2.68, 2.65]}, "r²SCAN+rVV10_interfaces": {"bottom": {"outermost_cations_to_the_electrode's_first_plane_A": 1.53, "that_plane's_buckling_A": 0.51, "outermost_non-metals'_heights_beyond_those_cations_A": {"O": [0.82, 0.83, 0.93, 0.97, 1.1, 1.29]}, "contacts_from_the_film_to_the_electrode": [{"pair": "O–Ru", "per_nm2": 7.6, "shortest_and_mean_A": [1.84, 2.0]}, {"pair": "Hf–O", "per_nm2": 5.0, "shortest_and_mean_A": [2.03, 2.11]}, {"pair": "Zr–O", "per_nm2": 6.3, "shortest_and_mean_A": [2.04, 2.23]}, {"pair": "Hf–Ru", "per_nm2": 6.3, "shortest_and_mean_A": [2.69, 3.23]}, {"pair": "Zr–Ru", "per_nm2": 7.6, "shortest_and_mean_A": [2.97, 3.25]}], "the_film_is_reconstructed_here": "Its atoms under the outermost cations lie up to 0.8 Å from the bulk's sites.", "Bader_charge_of_the_electrode's_nearer_half_e_per_nm2": -2.06, "outermost_non-metals'_mean_Bader_charges_e": {"O": -1.14}, "search": "PET-MAD relaxed 192 structures, and DFT tried 4. In J/m² over the chosen one they had 0.00, 0.00, 0.06, 0.03 in r²SCAN+rVV10, roughly, and 0.00, 0.00, 0.05, 0.08 on PET-MAD."}, "top": {"outermost_cations_to_the_electrode's_first_plane_A": 2.03, "that_plane's_buckling_A": 0.64, "outermost_non-metals'_heights_beyond_those_cations_A": {"O": [0.72, 0.85, 0.93, 1.17, 1.22, 1.29, 1.33, 1.5, 1.51]}, "contacts_from_the_film_to_the_electrode": [{"pair": "O–O", "per_nm2": 3.8, "shortest_and_mean_A": [1.41, 1.42]}, {"pair": "O–Ru", "per_nm2": 7.6, "shortest_and_mean_A": [1.78, 1.91]}, {"pair": "Zr–O", "per_nm2": 3.8, "shortest_and_mean_A": [2.12, 2.43]}, {"pair": "Hf–O", "per_nm2": 2.5, "shortest_and_mean_A": [2.17, 2.24]}, {"pair": "Hf–Ru", "per_nm2": 7.6, "shortest_and_mean_A": [3.08, 3.58]}, {"pair": "Zr–Ru", "per_nm2": 7.6, "shortest_and_mean_A": [3.21, 3.49]}], "the_film_is_reconstructed_here": "Its atoms under the outermost cations lie up to 0.9 Å from the bulk's sites.", "Bader_charge_of_the_electrode's_nearer_half_e_per_nm2": 0.98, "outermost_non-metals'_mean_Bader_charges_e": {"O": -0.91}, "search": "PET-MAD relaxed 192 structures, and DFT tried 4. In J/m² over the chosen one they had 0.03, 0.00, 0.07, 0.15 in r²SCAN+rVV10, roughly, and -0.00, 0.00, 0.04, 0.04 on PET-MAD."}}, "r²SCAN+rVV10_structure": {"formula": "O159Hf24Zr24Ru30", "cell_A": [[5.245, 0.0, 0.0], [0.005, 15.105, 0.0], [2.101, 4.137, 32.51]], "only_these_atoms_are_printed": "those from 0.7 Å inside the outermost cations' planes to 3.7 Å outside", "atoms_x_y_z_A": "O 0.64 15.08 -3.48; O 2.31 12.60 -3.48; O 4.09 2.44 -3.44; O 4.04 10.03 -3.42; O 0.48 7.50 -3.33; O 2.33 4.98 -3.30; Ru 0.72 13.33 -2.68; Ru 2.45 10.84 -2.65; Ru 4.30 0.70 -2.60; Ru 4.12 8.28 -2.52; Ru 2.55 3.17 -2.50; Ru 0.70 5.75 -2.49; O 0.85 11.53 -1.80; O 2.47 9.10 -1.66; O 2.71 1.34 -1.61; O 4.24 14.05 -1.45; O 4.35 6.52 -1.38; O 0.14 1.41 -1.29; O 1.13 4.09 -1.29; O 3.48 11.55 -1.10; O 1.66 6.63 -0.97; O 3.73 3.73 -0.93; O 1.45 13.83 -0.83; O 4.85 9.13 -0.82; Hf 5.17 12.49 -0.26; Zr 2.85 15.03 -0.09; Zr 2.76 5.22 -0.02; Hf 0.17 2.83 0.06; Zr 3.07 9.93 0.11; Hf 0.17 7.50 0.20; Zr 2.69 2.43 17.51; Hf 4.93 5.22 17.67; Hf 0.26 15.01 17.73; Hf 0.24 10.09 17.78; Zr 3.20 12.68 17.91; Zr 2.86 7.90 18.01; O 1.21 6.58 18.49; O 4.64 1.71 18.62; O 3.13 4.18 18.69; O 5.08 11.81 18.94; O 3.87 14.30 18.98; O 1.68 9.32 19.06; O 3.98 6.53 19.09; O 2.03 1.67 19.26; O 0.44 4.17 19.28; O 4.22 9.10 19.45; O 1.07 14.30 19.61; O 2.47 11.77 19.69; O 1.16 6.68 19.93; O 4.61 1.55 20.02; O 2.94 4.12 20.09; Ru 0.86 12.53 20.52; Ru 2.72 9.97 20.57; Ru 4.62 7.42 20.65; Ru 4.71 14.76 20.70; Ru 1.16 4.81 20.78; Ru 2.89 2.23 20.81; O 1.10 10.72 21.39; O 2.98 8.17 21.41"}}, "notes_on_the_results": {"doubts": ["With the film polarised downwards, spin moves r²SCAN+rVV10's barriers by up to 0.134 eV (2.9% of its gap), and the voltage across the film from 1.890 to 1.980 V (by 5%)."]}, "run_times": ["r²SCAN+rVV10 relaxation of the film's bulk crystal in VASP (12 atoms): 974 s on 32 vCPUs (AMD EPYC).", "r²SCAN+rVV10, PBEsol, LDA, RPBE, TASK band edges of the film's bulk crystal in VASP (12 atoms): 110 s on 32 vCPUs (AMD EPYC).", "HSE06 band edges of the film's bulk crystal in VASP (12 atoms): 2,856 s on 32 vCPUs (AMD EPYC).", "r²SCAN+rVV10 Berry phases and PBEsol optical permittivity of the film's bulk crystal in VASP (12 atoms): 1,084 s on 32 vCPUs (AMD EPYC).", "r²SCAN+rVV10 relaxation of an electrode's bulk crystal in VASP (6 atoms): 665 s on 16 vCPUs (AMD EPYC).", "r²SCAN+rVV10 relaxation and single points of a molecule in VASP (2 atoms): 313 s on 16 vCPUs (AMD EPYC).", "search for an interface's structure with the learned potential PET-MAD, 4 runs (162 to 165 atoms): 1,015 to 1,305 s each on 32 vCPUs (AMD EPYC).", "first relaxation of a capacitor with the learned potential PET-MAD, 18 runs (198 to 237 atoms): 19 to 38 s each on 8 vCPUs (AMD EPYC, Intel Xeon).", "r²SCAN+rVV10 relaxation of a capacitor in VASP, with steps from PET-MAD, 19 runs (198 to 237 atoms): 2,466 to 11,093 s each on 32 vCPUs (AMD EPYC, Intel Xeon).", "r²SCAN+rVV10 single point of a capacitor in VASP, with Bader charges by critic2, 3 runs (234 to 237 atoms): 2,506 to 3,790 s each on 32 vCPUs (AMD EPYC).", "PBEsol, LDA, RPBE single points of a capacitor in VASP, 3 runs (234 to 237 atoms): 1,765 to 3,212 s each on 32 vCPUs (AMD EPYC, Intel Xeon).", "PBEsol single point of a capacitor in VASP, 3 runs (234 to 237 atoms): 2,129 to 3,593 s each on 32 vCPUs (AMD EPYC).", "r²SCAN+rVV10 single point of a capacitor with spin in VASP, 3 runs (234 to 237 atoms): 3,472 to 5,568 s each on 32 vCPUs (AMD EPYC).", "TASK single point of a capacitor in VASP, 3 runs (234 to 237 atoms): 2,057 to 2,730 s each on 32 vCPUs (AMD EPYC, Intel Xeon).", "r²SCAN+rVV10 band edges and Berry phase of a crystal that repeats the film's middle in VASP, 3 runs (12 atoms): 71 to 90 s each on 32 vCPUs (AMD EPYC, Intel Xeon)."]}